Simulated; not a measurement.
{"formula": "In3TeCl7", "space_group": "Cm", "property": "effective masses", "method": {"name": "r²SCAN+rVV10 without spin–orbit coupling or phonons, as the bare bands' conductivity masses, averaged over each edge's carriers at 300 K", "program": "The DFT code and BoltzTraP2 26.3.1", "known_error": "In our tests against HSE06 with spin–orbit coupling, r²SCAN's mean masses were 8% off for the electrons of 12 semiconductors and 13% off for the holes of nine, which were mostly too light."}, "notes": ["The layers lie in the ab plane.", "A carrier's mass is the harmonic mean over directions.", "The distance to the next band is the least at one k-point, among the states within 0.1 eV of the edge.", "Spin–orbit coupling on its heavy atoms can change the masses markedly.", "The remaining notes are on the crystal's structure and ground state.", "The gap of a halide in r²SCAN+rVV10 is typically 25 to 35% too narrow, by our tests.", "With spin–orbit coupling a gap in r²SCAN+rVV10 is usually too narrow, so it needn't be nearer the real one than the gap without."], "values": {"electron_mass_mₑ": 0.45, "electron_masses_by_direction_mₑ": {"at 20° from a": 0.34, "along b": 0.5, "at 20° from the normal to the ab plane": 0.58}, "electron_mass_within_layers_mₑ": 0.41, "electron_density_of_states_mass_mₑ": 0.42, "effective_density_of_conduction_states_at_300_K_per_cm3": 6.8e+18, "conduction_bottom_at": "Γ", "distance_to_the_next_conduction_band_eV": 0.07, "hole_mass_mₑ": 1.5, "hole_masses_by_direction_mₑ": {"along b": 0.8, "at 5° from a": 1.9, "at 5° from the normal to the ab plane": 4.3}, "hole_mass_within_layers_mₑ": 1.1, "hole_density_of_states_mass_mₑ": 2.5, "effective_density_of_valence_states_at_300_K_per_cm3": 9.9e+19, "valence_top_at": "Γ", "distance_to_the_next_valence_band_eV": 0.0}, "structure": {"cell": {"a": 13.206, "b": 7.62, "c": 8.916, "beta": 136.37}, "sites": [["In", "2a", 0, 0, 0], ["In", "4b", 0.2378, 0.239, 0.9931], ["Te", "2a", 0.3052, 0, 0.2936], ["Cl", "2a", 0.1934, 0, 0.7456], ["Cl", "2a", 0.7104, 0, 0.7557], ["Cl", "2a", 0.7634, 0, 0.1951], ["Cl", "4b", 0.459, 0.2661, 0.7517], ["Cl", "4b", 0.5061, 0.2591, 0.2029]], "relaxed_in": "r²SCAN+rVV10", "starting_structure": "a calculated one from the Alexandria database"}, "ground_state": {"method": "r²SCAN+rVV10", "program": "dft", "energy_above_hull_meV_per_atom": 37, "magnetic_order": "none"}, "run_times": {"this_property": ["r²SCAN+rVV10 single point with band energies, 6 runs (11 atoms, 32 k-points): from 13 s (bands at 55 k-points) to 71 s (bands at 255 k-points) on 16 vCPUs, summing to 2.9 min.", "BoltzTraP2, band interpolation and Boltzmann transport (11 atoms, 6 bands, 675 irreducible k-points): 27 s on 4 vCPUs (AMD EPYC).", "Together these used 49 vCPU-minutes."]}}